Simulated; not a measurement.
{"formula": "Ag2O(SeO4)", "space_group": "Pnnm", "property": "relaxed structure and formation energy", "method": {"name": "r²SCAN", "program": "dft", "known_error": "On oxides and halides in our tests, it missed measured formation enthalpies by 0.07 eV per atom and volumes by 1% on average. Its competing phases and elements may have used any of our builds. Put on one zero, their energies agreed within 0.13 meV per atom in nine of ten, but about one magnetic run in fifty ended in another state."}, "notes": ["A learned potential took the relaxation's first steps, and DFT finished it. No distortion of lower symmetry was looked for, except any that an order of spins or orbitals brings, so the crystal may be unstable against one.", "The hull is built from a list of measured and predicted phases of these elements, in the same method. Most of those were relaxed by a learned potential and then loosely by DFT, which in a few left the potential's cell as it was.", "In our tests the cohesive energies of 22 transition metals missed by 0.4 eV per atom on average, and a compound carries its elements' errors in proportion.", "A label such as Ag1 counts that element's sites, in the structure's order.", "The formation energy is relative to fcc Ag, trigonal Se and O₂ molecules.", "Our list of phases has no other structure of this formula, so none was compared.", "r²SCAN can choose the wrong magnetic order, or give one to a crystal that really has none."], "caution": "Some of these results are doubtful; see the notes after them.", "structure": {"cell": {"a": 8.929, "b": 9.168, "c": 6.635}, "sites": [["Ag", "4e", 0, 0, 0.2466], ["Ag", "4g", 0.3398, 0.122, 0], ["Se", "4g", 0.2782, 0.7435, 0], ["O", "4g", 0.1179, 0.0632, 0], ["O", "4g", 0.3666, 0.5783, 0], ["O", "4g", 0.4105, 0.8704, 0], ["O", "8h", 0.1772, 0.7533, 0.2047]], "relaxed_in": "r²SCAN", "before_relaxation": {"source": "a calculated one from the Alexandria database", "space_group": "Pnnm", "cell": {"a": 9.081, "b": 9.444, "c": 6.724}, "sites": [["Ag", "4e", 0, 0, 0.2456], ["Ag", "4g", 0.3394, 0.1203, 0], ["Se", "4g", 0.282, 0.7431, 0], ["O", "4g", 0.1175, 0.0637, 0], ["O", "4g", 0.3724, 0.5798, 0], ["O", "4g", 0.4125, 0.8715, 0], ["O", "8h", 0.181, 0.7508, 0.2059]]}}, "values": {"formation_energy_eV_per_atom": -0.381, "energy_above_hull_meV_per_atom": 95, "cohesive_energy_eV_per_atom": 3.19, "band_gap_eV": 0.37, "gap_is_direct": false, "least_direct_gap_eV": 0.4, "density_g_per_cm3": 4.58, "volume_Å3_per_atom": 16.97, "magnetic_order": "antiferromagnetic", "kind_of_order_is_decided_in_this_method": true, "net_moment_μB_per_formula_unit": 0.0, "dimensions_of_bonding": 3, "is_polar": false, "nearest_neighbours_Å": {"Se–O": 1.63, "Ag–O": 2.03}, "neighbours": {"Ag1": "6 O (2 at 2.03, 2 at 2.18 and 2 at 2.77 Å)", "Ag2": "5 O at 2.05 to 2.39 Å [AgO₅ trigonal bipyramid]", "Se": "4 O (2 at 1.63, 1 at 1.66 and 1 at 1.71 Å) [SeO₄ tetrahedron]", "O1": "3 Ag (2 at 2.03 and 1 at 2.05 Å)", "O2 and O3": "1 Se at 1.66 to 1.71 Å and 2 Ag at 2.18 to 2.39 Å", "O4": "1 Se at 1.63 Å and 2 Ag at 2.30 and 2.77 Å"}, "shortest_distances_of_other_pairs_Å": {"Ag–Ag": 3.27}, "lowest_mixture_of_other_formulas": [{"formula": "Ag2SeO4", "space_group": "Fddd", "share_of_atoms": 0.875, "formation_energy_eV_per_atom": -0.54, "structure_is_from": "the Materials Project"}, {"formula": "O2", "space_group": "C2/m", "share_of_atoms": 0.125, "formation_energy_eV_per_atom": -0.028, "structure_is_from": "the Materials Project"}], "energy_above_that_mixture_meV_per_atom": 95}, "notes_on_the_results": {"notes": ["Through its 6 O, Ag1 shares edges with 2 Ag, and corners with 4 Ag (Ag–O–Ag 108 to 125°) and 4 Se. Through its 5 O, Ag2 shares an edge with 1 Ag, and corners with 4 Ag (Ag–O–Ag 108 to 125°) and 4 Se. Through its 4 O, Se shares corners with 8 Ag.", "The band gap is indirect, from a point near k = (0, 0, 0.33) to the zone-boundary point k = (0, 0, 0.5). At their nearest, the two edges' k-points lie 0.16 Å⁻¹ apart. The least direct gap lies at a point near k = (0, 0, 0.43). Here k is in the reciprocal axes of the conventional cell.", "In r²SCAN, a gap as narrow as this crystal's is often half the real one, or less."]}, "run_times": {"relaxation_and_ground_state": ["The learned potential PET-MAD, first guess at the structure, which DFT may not use (32 atoms): 16 s on 4 vCPUs (AMD EPYC).", "r²SCAN single point, 2 runs (32 atoms): 47 s (48 k-points, light settings) and 84 s (16 k-points, spin-polarised) on 4 vCPUs (Intel Xeon).", "r²SCAN single point, 8 runs: from 19 s (32 atoms, 54 k-points, light settings) to 70 s (32 atoms, 72 k-points, spin-polarised) on 16 vCPUs (Intel Xeon), summing to 5.4 min.", "r²SCAN relaxation, 2 runs (32 atoms): 58 s (54 k-points, spin-polarised, 5 steps) and 69 s (72 k-points, 9 steps) on 16 vCPUs (Intel Xeon).", "r²SCAN single point with band energies, 5 runs (32 atoms, 72 k-points, spin-polarised): from 61 s (bands at 6 k-points) to 3.7 min (bands at 79 k-points) on 16 vCPUs (Intel Xeon), summing to 10 min.", "Together these used 4.9 vCPU-hours."]}}